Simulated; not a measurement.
{"material": "amorphous SiO₂/largely crystalline HfO₂ with an oxide layer of 75% Po and 25% Ra", "family": "dipole layers between amorphous silica and largely crystalline hafnia", "design": {"dopant": "Ra", "codopant": "Po", "share": 75}, "added_cations_1e14_per_cm2": {"Po": 5.44, "Ra": 1.81}, "method": "Learned potentials made this structure. NEP89 quenched the two films, and PET-MAD relaxed them, and then, with every mass set to 25 u, melted the middle of the stack at 5000 K, held it at 3200 K for 4.5 ps, cooled it to 1400 K in 9 ps and then to 100 K, and relaxed it. r²SCAN at 500 eV (PAW, Γ point, dipole correction) then relaxed it for up to 12 steps, towards 0.12 eV/Å. Atoms tagged 0 stayed where the potentials put them, and those tagged 2 moved as one body. The undoped stacks' and crystalline oxides' values were calculated beforehand in the DFT code, with the same PAW files. A threshold shift is the vacuum step of a blank, which is the same stack with a layer of HfO₂, less this stack's.", "check_against_measurements": "This method missed its check: for six elements, differences between mean shifts were 0.32 V off, where 0.25 was allowed and predicting no change gives 0.44. That supports a large change's direction, and not its size. The other quantities are unchecked. No measured shift was compared for Po. No measured shift was compared for Ra.", "limits": "There is no silicon channel, gate metal or fixed charge, and the layer was put at the interface by hand. The potentials have no explicit long-range electrostatics. PET-MAD's energies favour large dipoles more than r²SCAN's do, so it probably exaggerates differences between layers. The slab's free faces can set its gap. The melt's height is fixed by an assumed volume for each oxide, which the added thickness mostly repeats.", "note": "This is one small glass. Its step scatters from glass to glass by 0.6 to 1.2 V, depending on the layer, so only the mean of many is a prediction. A state's shares are as the DFT code divides it among the atoms, and another division would give other shares.", "zero_of_the_shifts": "The blank only adds HfO₂ to HfO₂, which should shift nothing, yet its vacuum step lies 0.26 ± 0.05 V from that of the stack with no layer, for an unknown cause. So the zero of these shifts is unsure by about that much, and those from the blank were mostly more negative than the measured ones.", "threshold_shift_of_all_cells_V": {"mean": -1.266, "standard_error": 0.074, "cells": 126, "mean_from_the_stack_with_no_layer": -0.997}, "r2SCAN": {"vacuum_step_hafnia_less_silica_eV": -0.386, "slab_gap_eV": 1.175, "highest_filled_state_shares": {"O": 0.95, "Si": 0.0, "Hf": 0.05, "Po": 0.0, "Ra": 0.0}, "lowest_empty_state_shares": {"O": 0.48, "Si": 0.04, "Hf": 0.0, "Po": 0.48, "Ra": 0.0}, "threshold_shift_V": -1.294, "largest_force_left_eV_per_angstrom": 1.223, "dopants": {"Po": {"effective_coordination_number": 3.57, "oxygen_bond_angstrom": 2.07, "share_of_its_oxygens_on_Si": 0.52, "share_of_its_oxygens_on_Hf": 0.43}, "Ra": {"effective_coordination_number": 5.04, "oxygen_bond_angstrom": 2.718, "share_of_its_oxygens_on_Si": 0.25, "share_of_its_oxygens_on_Hf": 0.83}}, "Si_O_Si_bridges": 41, "oxygens_on_one_Si": 15, "O_O_bonds": 0}, "structure_from_the_learned_potentials": {"cell_angstrom": [10.5, 10.5, 30.0], "elements": "O O Si O O Si O Si Si O O O Si O O O O O O O O O O Si O O O O O Si Si O Si Si O O O O Si O O O O Si Si O Si Si Si O O Si Si O Si O O O Si O O O Si O Si O O Si O O O Si O O Hf O O O Hf O Hf O O O O O O Hf O O Hf O O O O O Hf O Hf O Hf O Hf O Hf Hf O Hf Hf Hf O Hf O O Hf O O Hf O Hf O Hf O O O O O O O O Hf Hf O Hf O O O O Hf O Hf O O O O Po O Po Po O O Po O Po Ra O O O O O Ra O O O Po O", "tags": "1011100100000111101111000110011001011110001000101000001011010010000110101212212112111221121111211222112222122221212121221122122111121112222112121111111111111111111111", "positions_angstrom": [[4.877, 0.163, 12.83], [4.267, 9.809, 8.862], [1.993, 2.695, 10.424], [1.023, 7.671, 17.047], [2.778, 1.443, 9.848], [1.011, 0.326, 6.815], [6.202, 9.382, 6.942], [8.566, 10.143, 12.363], [4.406, 6.244, 7.284], [1.91, 1.123, 5.714], [3.037, 5.492, 7.674], [6.726, 3.792, 5.254], [10.164, 8.204, 6.702], [1.224, 6.726, 9.962], [0.292, 9.424, 19.065], [1.239, 8.965, 14.552], [7.445, 0.237, 13.372], [7.624, 4.59, 7.672], [2.532, 9.634, 10.856], [8.546, 3.453, 11.487], [0.414, 2.459, 10.79], [6.364, 3.937, 10.044], [8.337, 10.475, 7.932], [10.288, 6.881, 9.244], [7.386, 8.302, 8.981], [1.949, 3.948, 9.42], [7.043, 0.035, 16.244], [5.408, 3.419, 7.536], [9.9, 5.67, 8.238], [0.127, 8.095, 13.582], [6.904, 3.57, 11.511], [10.489, 1.35, 7.52], [3.357, 1.663, 6.24], [1.88, 6.754, 11.418], [8.288, 2.269, 6.601], [2.771, 3.127, 11.781], [3.74, 4.94, 13.493], [2.237, 1.027, 13.625], [7.696, 7.791, 10.465], [9.252, 4.658, 5.75], [2.946, 2.609, 7.521], [0.332, 9.541, 6.089], [3.522, 6.86, 11.378], [2.288, 4.052, 7.85], [7.985, 3.82, 6.282], [8.599, 2.178, 9.236], [9.319, 2.248, 10.692], [4.647, 9.438, 7.321], [2.826, 10.36, 9.441], [0.233, 6.815, 6.067], [1.908, 10.267, 8.039], [6.268, 4.406, 8.525], [8.918, 1.454, 7.839], [4.84, 5.424, 5.918], [9.633, 2.901, 16.496], [10.433, 8.205, 8.316], [10.073, 4.256, 17.214], [5.23, 1.333, 17.24], [7.622, 9.087, 7.596], [9.101, 6.964, 10.354], [4.16, 0.255, 6.468], [5.475, 5.844, 8.492], [2.414, 4.261, 12.866], [4.175, 7.852, 7.074], [10.364, 5.351, 6.706], [8.543, 8.26, 6.543], [1.026, 4.237, 6.848], [6.092, 1.166, 13.185], [6.304, 2.131, 11.891], [4.233, 2.712, 5.324], [9.134, 0.873, 11.494], [5.255, 3.833, 5.939], [0.284, 7.771, 21.074], [6.676, 0.737, 24.686], [9.633, 0.596, 18.708], [6.679, 4.237, 24.695], [1.425, 0.735, 24.686], [5.539, 0.506, 21.131], [2.72, 9.478, 24.317], [5.824, 6.283, 18.816], [6.883, 5.836, 20.605], [9.446, 2.485, 22.926], [8.073, 7.748, 20.521], [6.244, 8.002, 16.354], [9.124, 7.383, 13.098], [9.118, 7.737, 24.738], [6.724, 5.984, 22.734], [5.191, 9.743, 16.917], [0.273, 4.223, 21.075], [6.721, 9.487, 22.728], [9.609, 4.242, 19.381], [0.2, 0.649, 21.116], [0.358, 6.628, 14.562], [5.509, 7.717, 21.053], [6.725, 2.494, 22.732], [6.592, 4.185, 16.878], [6.696, 2.262, 16.296], [1.473, 5.981, 22.734], [2.723, 2.481, 24.32], [6.677, 7.738, 24.687], [7.094, 6.148, 17.238], [2.669, 3.886, 20.3], [7.972, 9.484, 24.312], [4.193, 9.48, 22.926], [0.059, 0.735, 23.212], [7.973, 2.483, 24.316], [0.1, 2.378, 19.115], [7.973, 5.984, 24.319], [2.722, 5.979, 24.321], [0.058, 7.734, 23.213], [3.866, 7.731, 24.744], [9.659, 7.588, 19.333], [3.871, 4.229, 24.746], [1.412, 3.636, 14.032], [5.307, 7.731, 23.216], [2.8, 7.899, 20.64], [4.195, 5.982, 22.933], [4.316, 7.639, 19.328], [1.424, 7.731, 24.689], [0.062, 4.234, 23.216], [0.533, 2.052, 16.067], [6.712, 9.492, 20.598], [9.117, 0.732, 24.737], [9.444, 9.485, 22.92], [5.68, 9.244, 18.85], [3.865, 0.726, 24.739], [1.475, 2.491, 22.733], [0.403, 5.912, 19.204], [5.42, 4.612, 21.134], [7.99, 4.127, 20.45], [1.915, 5.803, 20.556], [5.312, 4.234, 23.22], [2.607, 0.742, 20.152], [1.482, 2.323, 20.657], [8.089, 6.195, 15.423], [4.198, 2.484, 22.932], [1.471, 9.482, 22.73], [9.121, 4.232, 24.74], [5.307, 0.732, 23.214], [8.562, 2.114, 17.478], [1.57, 9.546, 20.678], [1.428, 4.234, 24.694], [6.517, 4.718, 12.603], [9.445, 5.984, 22.93], [3.146, 6.046, 18.95], [3.069, 9.73, 13.12], [1.465, 5.356, 12.145], [5.166, 6.337, 12.569], [8.326, 8.997, 15.915], [7.889, 9.103, 11.379], [5.945, 2.074, 14.492], [9.225, 5.53, 13.94], [6.452, 6.937, 11.046], [1.759, 9.427, 16.607], [5.169, 2.563, 19.701], [8.86, 3.01, 15.067], [9.834, 9.65, 13.274], [8.42, 5.851, 18.739], [8.448, 8.011, 17.666], [3.476, 8.835, 17.82], [1.948, 5.381, 16.714], [9.752, 10.259, 16.797], [3.682, 9.636, 15.39], [1.178, 7.901, 12.325], [0.378, 1.808, 14.014], [8.084, 0.141, 19.678]]}, "structure_after_r2SCAN": {"cell_angstrom": [10.5, 10.5, 30.0], "elements": "O O Si O O Si O Si Si O O O Si O O O O O O O O O O Si O O O O O Si Si O Si Si O O O O Si O O O O Si Si O Si Si Si O O Si Si O Si O O O Si O O O Si O Si O O Si O O O Si O O Hf O O O Hf O Hf O O O O O O Hf O O Hf O O O O O Hf O Hf O Hf O Hf O Hf Hf O Hf Hf Hf O Hf O O Hf O O Hf O Hf O Hf O O O O O O O O Hf Hf O Hf O O O O Hf O Hf O O O O Po O Po Po O O Po O Po Ra O O O O O Ra O O O Po O", "tags": "1011100100000111101111000110011001011110001000101000001011010010000110101212212112111221121111211222112222122221212121221122122111121112222112121111111111111111111111", "positions_angstrom": [[4.904, -0.093, 12.631], [4.267, 9.809, 8.862], [1.974, 2.665, 10.43], [0.058, 7.259, 17.181], [2.711, 1.382, 9.873], [1.011, 0.326, 6.815], [6.202, 9.382, 6.942], [8.583, 10.079, 12.333], [4.406, 6.244, 7.284], [1.91, 1.123, 5.714], [3.037, 5.492, 7.674], [6.726, 3.792, 5.254], [10.164, 8.204, 6.702], [1.214, 6.708, 9.978], [-0.073, 9.083, 18.972], [0.959, 8.67, 14.788], [7.462, 0.19, 13.34], [7.624, 4.59, 7.672], [2.434, 9.505, 10.781], [8.46, 3.362, 11.525], [0.381, 2.496, 10.841], [6.337, 3.869, 10.018], [8.337, 10.475, 7.932], [10.288, 6.881, 9.244], [7.386, 8.302, 8.981], [1.954, 3.919, 9.42], [6.657, -0.387, 16.176], [5.408, 3.419, 7.536], [9.9, 5.67, 8.238], [0.003, 7.953, 13.617], [6.813, 3.464, 11.494], [10.489, 1.35, 7.52], [3.357, 1.663, 6.24], [1.866, 6.729, 11.445], [8.288, 2.269, 6.601], [2.773, 3.071, 11.785], [3.731, 4.921, 13.504], [2.256, 0.919, 13.682], [7.667, 7.751, 10.461], [9.252, 4.658, 5.75], [2.946, 2.609, 7.521], [0.332, 9.541, 6.089], [3.521, 6.9, 11.502], [2.288, 4.052, 7.85], [7.985, 3.82, 6.282], [8.599, 2.178, 9.236], [9.293, 2.217, 10.701], [4.647, 9.438, 7.321], [2.794, 10.292, 9.45], [0.233, 6.815, 6.067], [1.908, 10.267, 8.039], [6.268, 4.406, 8.525], [8.918, 1.454, 7.839], [4.84, 5.424, 5.918], [9.493, 2.543, 16.286], [10.433, 8.205, 8.316], [10.008, 3.768, 17.158], [4.788, 0.885, 17.176], [7.622, 9.087, 7.596], [9.091, 6.945, 10.352], [4.16, 0.255, 6.468], [5.475, 5.844, 8.492], [2.419, 4.204, 12.881], [4.175, 7.852, 7.074], [10.364, 5.351, 6.706], [8.543, 8.26, 6.543], [1.026, 4.237, 6.848], [6.031, 0.978, 13.102], [6.225, 2.022, 11.861], [4.233, 2.712, 5.324], [9.143, 0.805, 11.437], [5.255, 3.833, 5.939], [-0.221, 7.447, 20.981], [6.211, 0.282, 24.63], [9.174, 0.211, 18.772], [6.214, 3.781, 24.64], [0.96, 0.28, 24.63], [5.053, -0.021, 21.085], [2.255, 9.022, 24.261], [5.503, 5.899, 18.704], [6.379, 5.414, 20.587], [8.981, 2.029, 22.871], [7.626, 7.254, 20.332], [5.91, 7.559, 16.135], [8.95, 7.384, 13.271], [8.652, 7.281, 24.682], [6.259, 5.528, 22.678], [4.788, 9.292, 16.799], [-0.166, 3.76, 21.007], [6.256, 9.031, 22.673], [9.288, 3.887, 19.221], [-0.321, 0.2, 21.008], [0.251, 6.304, 14.451], [5.045, 7.264, 20.97], [6.26, 2.038, 22.676], [6.182, 3.788, 16.739], [6.264, 1.827, 16.322], [1.008, 5.526, 22.678], [2.258, 2.025, 24.264], [6.212, 7.283, 24.632], [6.724, 5.724, 17.118], [2.253, 3.374, 20.311], [7.507, 9.028, 24.257], [3.728, 9.024, 22.871], [-0.406, 0.279, 23.157], [7.508, 2.027, 24.261], [-0.375, 1.959, 19.056], [7.508, 5.528, 24.263], [2.256, 5.523, 24.266], [-0.407, 7.278, 23.157], [3.401, 7.275, 24.688], [9.291, 7.148, 19.171], [3.406, 3.774, 24.69], [1.452, 3.535, 14.043], [4.842, 7.276, 23.16], [2.353, 7.484, 20.493], [3.73, 5.526, 22.878], [3.883, 7.166, 19.208], [0.96, 7.275, 24.633], [-0.403, 3.779, 23.161], [0.317, 1.546, 15.877], [6.241, 9.03, 20.522], [8.652, 0.276, 24.682], [8.979, 9.03, 22.865], [5.137, 8.826, 18.771], [3.4, 0.27, 24.684], [1.01, 2.035, 22.677], [0.085, 5.5, 19.221], [4.953, 4.183, 21.071], [7.572, 3.864, 20.146], [1.57, 5.275, 20.538], [4.847, 3.778, 23.164], [2.113, 0.298, 20.076], [0.997, 1.882, 20.622], [7.919, 5.876, 15.367], [3.733, 2.028, 22.877], [1.006, 9.026, 22.674], [8.656, 3.777, 24.684], [4.842, 0.276, 23.158], [8.278, 1.759, 17.082], [1.137, 9.09, 20.67], [0.963, 3.778, 24.639], [6.357, 4.616, 12.551], [8.98, 5.528, 22.874], [2.8, 5.514, 18.951], [3.084, 9.644, 13.198], [1.502, 5.28, 12.097], [5.163, 6.305, 12.629], [7.905, 8.606, 15.914], [7.842, 9.062, 11.37], [5.738, 1.814, 14.439], [9.088, 5.366, 13.882], [6.455, 6.872, 11.088], [0.984, 8.957, 16.861], [4.648, 2.057, 19.738], [9.092, 3.001, 14.745], [9.862, 9.594, 13.206], [8.281, 5.472, 18.283], [7.85, 7.867, 17.769], [3.038, 8.074, 17.434], [1.702, 5.198, 16.609], [9.412, 9.885, 16.801], [3.763, 9.433, 15.072], [1.103, 7.793, 12.398], [0.404, 1.744, 13.851], [7.518, -0.187, 19.557]]}, "run_times": ["melt and quench of 2 cells with the learned potential PET-MAD, 64 runs (166 atoms): 2,063 to 6,003 s each on 4 vCPUs (AMD EPYC, Intel Xeon).", "r²SCAN relaxation, 128 runs (166 atoms): 557 to 3,109 s each on 16 vCPUs (AMD EPYC, Intel Xeon).", "HSE06 single point, 4 runs (166 atoms): 847 to 1,569 s each on 16 vCPUs (AMD EPYC, Intel Xeon)."]}